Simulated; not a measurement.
{"formula": "Li5AlS4", "space_group": "P2_1/m", "property": "Seebeck coefficient against doping and temperature", "of": {"carriers": "holes"}, "method": {"name": "Boltzmann equation at a constant relaxation time, on r²SCAN's bands with spin–orbit coupling", "program": "The DFT code and BoltzTraP2 26.3.1", "known_error": "In our only tests with gaps over 1 eV in r²SCAN, on three oxides and TiCoSb, whose gaps reach 2.2 eV, it fell short of all 14 measured coefficients, typically by a third."}, "notes": ["BoltzTraP2 interpolated the bands from 322 k-points that symmetry leaves distinct, and misses further points near the edges by about 2 meV.", "Each mass is that of one parabolic band with as many holes and the same conductivity or Seebeck coefficient.", "The values without an axis are for grains of all orientations side by side. In so low a symmetry the axes are the conductivity's principal ones, which are found anew at each doping and temperature.", "While one sign of carrier conducts, the coefficient depends on how the relaxation time changes with energy, and not on its length. The second set of values has scattering in proportion to the density of states, which in doped crystals missed measurements by more, nearly always falling short, and sometimes had the wrong sign.", "Doping only moves the Fermi level in the static crystal's bands, which is crude at 10²¹ per cm³. Phonon drag and polarons are left out, and whether the crystal can be so doped or so heated isn't calculated.", "The remaining notes are on the crystal's structure and ground state.", "The gap in r²SCAN is typically 20 to 30% too narrow, by our tests."], "caution": "Some of these results are doubtful; see the notes after them.", "values": {"net_doping_per_cm3": [1e+18, 1e+19, 1e+20, 1e+21], "seebeck_coefficient_microvolt_per_K": {"300 K": [555, 357, 168, 54], "600 K": [654, 456, 263, 116], "900 K": [733, 535, 340, 170]}, "seebeck_coefficient_with_scattering_by_density_of_states_microvolt_per_K": {"300 K": [515, 318, 130, -25], "600 K": [591, 393, 197, 19], "900 K": [651, 453, 256, 70]}, "seebeck_coefficient_by_axis_microvolt_per_K": {"best conducting": {"300 K": [546, 348, 158, 31], "600 K": [631, 433, 239, 81], "900 K": [698, 500, 304, 130]}, "second": {"300 K": [576, 379, 187, 104], "600 K": [731, 533, 340, 175], "900 K": [799, 601, 404, 218]}, "third": {"300 K": [602, 404, 214, 62], "600 K": [681, 483, 290, 144], "900 K": [772, 574, 379, 210]}}, "conductivity_over_relaxation_time_1e18_per_ohm_m_s": {"300 K": [0.027, 0.27, 2.6, 16], "600 K": [0.02, 0.2, 1.9, 13], "900 K": [0.013, 0.13, 1.3, 10]}, "conductivity_over_relaxation_time_by_axis_1e18_per_ohm_m_s": {"best conducting": {"300 K": [0.065, 0.64, 5.9, 29], "600 K": [0.043, 0.42, 3.9, 22], "900 K": [0.025, 0.25, 2.3, 16]}, "second": {"300 K": [0.0097, 0.097, 0.99, 12], "600 K": [0.0094, 0.095, 0.97, 10], "900 K": [0.0089, 0.089, 0.89, 8.6]}, "third": {"300 K": [0.0077, 0.078, 0.84, 7.7], "600 K": [0.0086, 0.086, 0.84, 6.7], "900 K": [0.0067, 0.066, 0.65, 5.7]}}, "fermi_level_below_the_valence_band_top_eV": {"300 K": [-0.11, -0.05, 0.02, 0.17], "600 K": [-0.28, -0.16, -0.03, 0.13], "900 K": [-0.49, -0.31, -0.13, 0.07]}, "conductivity_mass_in_electron_masses": {"300 K": [1.0, 1.0, 1.1, 1.8], "600 K": [1.4, 1.4, 1.5, 2.2], "900 K": [2.1, 2.1, 2.2, 2.8]}, "seebeck_mass_in_electron_masses": {"300 K": [1.6, 1.6, 1.6, 1.8], "600 K": [1.7, 1.7, 1.8, 2.2], "900 K": [2.1, 2.1, 2.2, 2.4]}, "highest_power_factor_over_relaxation_time_1e10_W_per_m_K2_s": {"300 K": 7.3, "600 K": 18, "900 K": 29}, "doping_at_that_power_factor_per_cm3": {"300 K": 1e+20, "600 K": 7e+20, "900 K": 1e+21}, "seebeck_coefficient_at_that_power_factor_microvolt_per_K": {"300 K": 159, "600 K": 135, "900 K": 170}, "gap_of_these_bands_eV": 4.2}, "structure": {"cell": {"a": 6.227, "b": 7.785, "c": 6.867, "beta": 90.76}, "sites": [["Li", "2a", 0, 0, 0], ["Li", "2e", 0.0159, 0.25, 0.4642], ["Li", "2e", 0.3446, 0.25, 0.8347], ["Li", "4f", 0.354, 0.5154, 0.3343], ["Al", "2e", 0.6322, 0.25, 0.1739], ["S", "2e", 0.2687, 0.25, 0.175], ["S", "2e", 0.7522, 0.25, 0.8676], ["S", "4f", 0.243, 0.5147, 0.6697]], "relaxed_in": "r²SCAN", "starting_structure": "a calculated one from the Open Quantum Materials Database"}, "ground_state": {"method": "r²SCAN", "program": "dft", "energy_above_hull_meV_per_atom": 10, "magnetic_order": "none"}, "notes_on_the_results": {"notes": ["The bands have a gap of 4.20 eV, against a gap of 4.20 eV without spin–orbit coupling.", "Within 0.3 eV of their top, the valence bands have maxima at Γ (one valley), at Γ (one valley, 0.18 eV lower), at Γ (one valley, 0.26 eV lower), at a point near k = (0.33, 0.5, 0.48) (2 valleys, 0.29 eV lower) and further off at other points. Here k is in the reciprocal axes of the conventional cell. Valleys with a barrier of under 15 meV between them count as one.", "The highest power factor is sought among the dopings of 10¹⁷ to 10²¹ per cm³ that give the coefficient the carriers' own sign, and leave the Fermi level within 0.5 eV of the gap. At 900 K it is still rising at one of those limits.", "The remaining notes are on the crystal's structure and ground state.", "The crystal lies 10 meV per atom above another structure of this formula, one built by analogy with a form of Li₅AlO₄, in space group Pmmn."]}, "run_times": {"this_property": ["r²SCAN+SOC single point with band energies, 3 runs (20 atoms, 36 k-points): from 17 s (bands at 40 k-points) to 60 s (bands at 175 k-points) on 16 vCPUs (AMD EPYC), summing to 1.9 min.", "BoltzTraP2, band interpolation and Boltzmann transport (20 atoms, 15 bands, 322 irreducible k-points): 5 s on 4 vCPUs (AMD EPYC).", "BoltzTraP2, band interpolation and search for valleys (20 atoms, 15 bands, 322 irreducible k-points): 2 s on 4 vCPUs (AMD EPYC).", "Together these used 30 vCPU-minutes."]}}